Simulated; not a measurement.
{"formula": "Ba2EuTaO6", "space_group": "R-3", "property": "refractive index and optical absorption", "method": {"name": "r²SCAN by independent particles, moved to HSE06's gap, without excitons, local fields, phonons or spin–orbit coupling", "program": "dft", "known_error": "We have no test on magnets, and in our tests on 54 other crystals with direct gaps over 1.2 eV, it missed the refractive index measured below the gap by 3% on average."}, "notes": ["Spin–orbit coupling, which is left out, splits a partly filled f shell, and may change the gap and this spectrum markedly.", "The onsets share the error of HSE06's gap. We have no test on trivalent europium, whose empty 4f level may set the gap, and in our tests on three chalcogenides of divalent europium, whose gaps start from 4f levels, HSE06 was 1 to 1.5 eV narrower than the measured gap.", "Coordinates of k are in the reciprocal axes of the conventional cell.", "The remaining notes are on the crystal's structure and ground state.", "r²SCAN puts Eu's filled 4f levels too high, which narrows the gap of a compound of divalent Eu or closes it, and its volume can be 5% too small. It also binds trivalent Eu too weakly, by about 0.6 eV for each Eu atom beyond its usual error, in our test against measurement.", "Beside the open 4f shell of trivalent Ce, Eu or Yb, the gap in r²SCAN usually opens at the 4f levels, and was 4 to 8 times too narrow in our tests on five oxides.", "r²SCAN can choose the wrong magnetic order, or give one to a crystal that really has none."], "caution": "Some of these results are doubtful; see the notes after them.", "structure": {"cell": {"a": 6.053, "c": 14.617}, "sites": [["Ba", "6c", 0, 0, 0.2511], ["Eu", "3a", 0, 0, 0], ["Ta", "3b", 0, 0, 0.5], ["O", "18f", 0.0257, 0.4693, 0.2453]], "relaxed_in": "r²SCAN", "starting_structure": "a calculated one from the Materials Project"}, "values": {"refractive_index_at_long_wavelengths": 1.94, "electronic_permittivity": 3.76, "refractive_index_at_589_nm": 1.97, "refractive_index_at_589_nm_by_polarisation": {"across c": 1.98, "along c": 1.97}, "birefringence_at_long_wavelengths": 0.005, "birefringence_at_589_nm": 0.004, "abbe_number": 36, "onset_of_direct_absorption_at_1_per_μm_eV": 3.83, "onset_above_band_gap_eV": 0.15, "onset_of_direct_absorption_at_10_per_μm_eV": 3.86, "direct_absorption_at_589_nm_per_μm": 0, "efficiency_of_an_ideal_solar_cell_0.5_μm_thick_by_direct_absorption_percent": 0.2}, "ground_state": {"method": "r²SCAN", "program": "dft", "energy_above_hull_meV_per_atom": 0, "magnetic_order": "ferromagnetic", "kind_of_order_is_decided_in_this_method": false}, "notes_on_the_results": {"notes": ["Every transition is moved up by 3.04 eV, which makes the least direct gap 3.83 eV, as in HSE06. The band gap in HSE06 is 3.68 eV, and without phonons nothing is absorbed between the two.", "The transition across r²SCAN's least direct gap, at a point near k = (0.19, 0.23, 0.03), is forbidden or nearly so: its Kane energy 2|p|²/m is under 0.01 eV. No transition at that point up to 3.0 eV higher has a mean Kane energy of 1 eV. But absorption is strong just above that gap, so the transition across the least direct gap doesn't describe the edge.", "Up to 11 eV, the mean ε₂, smoothed, has 6 peaks, of which the lowest in energy and the most prominent are 1.5 at 3.9 eV, 0.77 at 5.6 eV, 5.8 at 8.9 eV and 4.6 at 10.1 eV.", "The shift exceeds the gap that it corrects, so the strength of the absorption near the edge is uncertain. Where that absorption is strong, the index is uncertain too, even at long wavelengths. In a magnet one shift for all transitions is crude, and those within an ion's own shell, which colour many such crystals, are missing. r²SCAN misplaces the f levels of Eu, so the transitions from or to them are unreliable.", "The remaining notes are on the crystal's structure and ground state.", "The crystal's relaxation began in space group I4/m with 10 atoms in the primitive cell, and didn't keep that symmetry.", "Its Eu has a moment of about 6 μB, which marks it as trivalent, or nearly so. The real trivalent ion has no moment in its ground state, since its orbital moment, which is left out here, cancels its spin. r²SCAN also puts its one empty majority-spin 4f level at or just above the Fermi level, which closes any real gap or makes it far too narrow."]}, "run_times": {"this_property": ["HSE06 single point with band energies (10 atoms, 60 k-points, bands at 9 k-points, spin-polarised): 52 s on 16 vCPUs (AMD EPYC).", "r²SCAN single point with independent-particle optics, 2 runs (10 atoms, 252 k-points, spin-polarised): 54 s (1 k-point for the optics, 41 empty bands) and 8.8 min (60 empty bands) on 16 vCPUs (AMD EPYC).", "Together these used 2.8 vCPU-hours."]}}